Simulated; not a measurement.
{"formula": "BaZrGeO5", "space_group": "C2/c", "property": "relaxed structure and formation energy", "method": {"name": "r²SCAN", "program": "dft", "known_error": "On oxides and halides in our tests, it missed measured formation enthalpies by 0.07 eV per atom and volumes by 1% on average. Its competing phases and elements may have used any of our builds. Put on one zero, their energies agreed within 0.13 meV per atom in nine of ten, but about one magnetic run in fifty ended in another state."}, "notes": ["A learned potential took the relaxation's first steps, and DFT finished it. No distortion of lower symmetry was looked for, except any that an order of spins or orbitals brings, so the crystal may be unstable against one.", "The hull is built from a list of measured and predicted phases of these elements, in the same method. Most of those were relaxed by a learned potential and then loosely by DFT, which in a few left the potential's cell as it was.", "In our tests the cohesive energies of 22 transition metals missed by 0.4 eV per atom on average, and a compound carries its elements' errors in proportion.", "A label such as O1 counts that element's sites, in the structure's order.", "The formation energy is relative to bcc Ba, ω-Zr (lower in r²SCAN than its usual form), diamond Ge and O₂ molecules.", "Our list of phases has no other structure of this formula, so none was compared.", "The gap in r²SCAN is typically 20 to 30% too narrow, by our tests."], "caution": "Some of these results are doubtful; see the notes after them.", "values": {"formation_energy_eV_per_atom": -2.953, "energy_above_hull_meV_per_atom": 13, "cohesive_energy_eV_per_atom": 6.18, "band_gap_eV": 4.22, "gap_is_direct": true, "least_direct_gap_eV": 4.22, "density_g_per_cm3": 5.26, "volume_Å3_per_atom": 15.03, "magnetic_order": "none", "dimensions_of_bonding": 3, "is_polar": false, "nearest_neighbours_Å": {"Ge–O": 1.77, "Zr–O": 2.01, "Ba–O": 2.55}, "neighbours": {"Ba": "9 O (7 at 2.55 to 2.84 and 2 at 3.53 Å) and 1 Ge at 3.41 Å [2 more O at 3.81 Å]", "Zr": "6 O (2 at 2.01 and 4 at 2.16 Å) [ZrO₆ octahedron, angles 86 to 94°]", "Ge": "4 O at 1.77 Å [GeO₄ tetrahedron, angles 105 to 112°]", "O1": "2 Zr at 2.01 Å (143° apart) and 1 Ba at 2.55 Å", "O2": "1 Ge at 1.77 Å, 1 Zr at 2.16 Å (Ge–O–Zr 130°) and 2 Ba at 2.71 and 2.84 Å", "O3": "1 Ge at 1.77 Å, 1 Zr at 2.16 Å (Ge–O–Zr 147°) and 2 Ba at 2.72 and 3.53 Å"}, "shortest_distances_of_other_pairs_Å": {"Zr–Ge": 3.56, "Ba–Zr": 3.69, "Zr–Zr": 3.82}, "lowest_mixture_of_other_formulas": [{"formula": "BaGeO3", "space_group": "C2/c", "share_of_atoms": 0.625, "formation_energy_eV_per_atom": -2.502, "structure_is_from": "OQMD"}, {"formula": "ZrO2", "space_group": "P2_1/c", "share_of_atoms": 0.375, "formation_energy_eV_per_atom": -3.742, "structure_is_from": "the Materials Project"}], "energy_above_that_mixture_meV_per_atom": 13}, "structure": {"cell": {"a": 7.156, "b": 9.597, "c": 7.636, "beta": 113.46}, "sites": [["Ba", "4e", 0, 0.332, 0.25], ["Zr", "4a", 0, 0, 0], ["Ge", "4e", 0, 0.687, 0.25], ["O", "4e", 0, 0.0661, 0.25], ["O", "8f", 0.0914, 0.207, 0.6117], ["O", "8f", 0.1903, 0.425, 0.9054]], "relaxed_in": "r²SCAN", "before_relaxation": {"source": "a calculated one from the Alexandria database", "space_group": "C2/c", "cell": {"a": 7.261, "b": 9.701, "c": 7.751, "beta": 113.74}, "sites": [["Ba", "4e", 0, 0.3315, 0.25], ["Zr", "4a", 0, 0, 0], ["Ge", "4e", 0, 0.6864, 0.25], ["O", "4e", 0, 0.0646, 0.25], ["O", "8f", 0.0901, 0.2079, 0.6107], ["O", "8f", 0.1907, 0.4264, 0.9036]]}}, "notes_on_the_results": {"notes": ["In a separate calculation of its elastic constants at 0 K, a strain lowered the structure's energy, so it came out mechanically unstable. These values are for it undistorted.", "Through its 9 O, Ba shares edges with 4 Ba, 4 Zr and 3 Ge, and corners with 2 Zr and 2 Ge. Through its 6 O, Zr shares edges with 4 Ba, and corners with 2 Ba, 2 Zr (Zr–O–Zr 143°) and 4 Ge. Through its 4 O, Ge shares edges with 3 Ba, and corners with 2 Ba and 4 Zr.", "No moments survive from a start with parallel spins.", "The band gap is direct, at Γ. The valence bands are as high at the zone-boundary point k = (0.5, 0.5, 0), to within 0.01 eV. Here k is in the reciprocal axes of the conventional cell."]}, "run_times": {"relaxation_and_ground_state": ["The learned potential PET-MAD, first guess at the structure, which DFT may not use (16 atoms): 14 s on 4 vCPUs (AMD EPYC).", "r²SCAN single point (16 atoms, 45 k-points, spin-polarised): 21 s on 4 vCPUs (AMD EPYC).", "r²SCAN single point (16 atoms, 160 k-points): 15 s on 16 vCPUs (AMD EPYC).", "r²SCAN relaxation (16 atoms, 45 k-points, 4 steps): 11 s on 16 vCPUs (AMD EPYC).", "r²SCAN single point with band energies (16 atoms, 45 k-points, bands at 107 k-points): 9 s on 16 vCPUs (AMD EPYC).", "r²SCAN single point with band energies (16 atoms, 45 k-points, bands at 27 k-points): 26 s on 4 vCPUs (AMD EPYC).", "Together these used 13 vCPU-minutes."]}}